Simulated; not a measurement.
{"formula": "La4CuIn12", "space_group": "Im-3m", "property": "Bader charges", "method": {"name": "r²SCAN, with Bader's analysis of the density", "program": "our DFT code", "known_error": "In our tests on over 100 crystals, our DFT code's and VASP's mean charges of an element differed by 0.01 e in the median, and by about 0.3 e at most, in perchlorates, where our DFT code's match a calculation with all the electrons."}, "notes": ["A Bader charge is not an oxidation state: in a salt it's usually smaller, and in an alloy it also counts how the atoms share the space.", "Our own script averages the atoms' charges, and gives any maximum of the density on a bond between two like atoms of a non-metal or metalloid to those atoms.", "Electrons between the atoms, as in an electride, count as an atom's unless the density has a maximum there."], "structure": {"cell": {"a": 9.595}, "sites": [["La", "8c", 0.25, 0.25, 0.25], ["Cu", "2a", 0, 0, 0], ["In", "12d", 0.25, 0, 0.5], ["In", "12e", 0.283, 0, 0]], "relaxed_in": "r²SCAN", "starting_structure": "a calculated one from the Alexandria database"}, "values": {"mean_charges_e": {"La": 1.27, "Cu": -0.33, "In": -0.4}, "mean_basin_volumes_Å3": {"La": 24.3, "Cu": 17.7, "In": 27.2}}, "ground_state": {"method": "r²SCAN", "program": "our DFT code", "energy_above_hull_meV_per_atom": 22, "magnetic_order": "none"}, "run_times": {"this_property": ["Our DFT code, r²SCAN single point with Bader charges (17 atoms, 6×6×6 k-mesh): 37 s on 4 vCPUs (AMD EPYC)."]}}